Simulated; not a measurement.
{"material": "amorphous SiO₂/largely crystalline HfO₂ with an oxide layer of 75% Sr and 25% Ga", "family": "dipole layers between amorphous silica and largely crystalline hafnia", "design": {"dopant": "Sr", "codopant": "Ga", "share": 25}, "added_cations_1e14_per_cm2": {"Ga": 1.81, "Sr": 5.44}, "method": "Learned potentials made this structure. NEP89 quenched the two films, and PET-MAD relaxed them, and then, with every mass set to 25 u, melted the middle of the stack at 5000 K, held it at 3200 K for 4.5 ps, cooled it to 1400 K in 9 ps and then to 100 K, and relaxed it. r²SCAN at 500 eV (PAW, Γ point, dipole correction) then relaxed it for up to 12 steps, towards 0.12 eV/Å. Atoms tagged 0 stayed where the potentials put them, and those tagged 2 moved as one body. The undoped stacks' and crystalline oxides' values were calculated beforehand in the DFT code, with the same PAW files. A threshold shift is the vacuum step of a blank, which is the same stack with a layer of HfO₂, less this stack's.", "check_against_measurements": "This method missed its check: for six elements, differences between mean shifts were 0.32 V off, where 0.25 was allowed and predicting no change gives 0.44. That supports a large change's direction, and not its size. The other quantities are unchecked. No measured shift was compared for Ga. Measured with Sr alone, in other stacks: the most negative of five caps of unknown dose (Kirsch et al., Applied Physics Letters, 2008), whose shifts were 0.25 to 0.6 V in size (Sivasubramani et al., VLSI Symposium 2007).", "limits": "There is no silicon channel, gate metal or fixed charge, and the layer was put at the interface by hand. The potentials have no explicit long-range electrostatics. PET-MAD's energies favour large dipoles more than r²SCAN's do, so it probably exaggerates differences between layers. The slab's free faces can set its gap. The melt's height is fixed by an assumed volume for each oxide, which the added thickness mostly repeats.", "note": "This is one small glass. Its step scatters from glass to glass by 0.6 to 1.2 V, depending on the layer, so only the mean of many is a prediction. A state's shares are as the DFT code divides it among the atoms, and another division would give other shares.", "zero_of_the_shifts": "The blank only adds HfO₂ to HfO₂, which should shift nothing, yet its vacuum step lies 0.26 ± 0.05 V from that of the stack with no layer, for an unknown cause. So the zero of these shifts is unsure by about that much, and those from the blank were mostly more negative than the measured ones.", "threshold_shift_of_all_cells_V": {"mean": -0.777, "standard_error": 0.074, "cells": 128, "mean_from_the_stack_with_no_layer": -0.512}, "r2SCAN": {"vacuum_step_hafnia_less_silica_eV": -0.141, "slab_gap_eV": 4.146, "highest_filled_state_shares": {"Si": 0.0, "O": 0.95, "Hf": 0.04, "Ga": 0.01, "Sr": 0.0}, "lowest_empty_state_shares": {"Si": 0.16, "O": 0.64, "Hf": 0.07, "Ga": 0.01, "Sr": 0.13}, "threshold_shift_V": -1.643, "largest_force_left_eV_per_angstrom": 0.11, "dopants": {"Ga": {"effective_coordination_number": 4.76, "oxygen_bond_angstrom": 1.911, "share_of_its_oxygens_on_Si": 0.1, "share_of_its_oxygens_on_Hf": 0.9}, "Sr": {"effective_coordination_number": 5.34, "oxygen_bond_angstrom": 2.514, "share_of_its_oxygens_on_Si": 0.63, "share_of_its_oxygens_on_Hf": 0.56}}, "Si_O_Si_bridges": 41, "oxygens_on_one_Si": 14, "O_O_bonds": 0}, "structure_from_the_learned_potentials": {"cell_angstrom": [10.5, 10.5, 29.0], "elements": "Si Si Si O O Si O Si O O O O O Si O Si O Si O O O Si O O Si O O O O O Si Si Si O Si Si O Si O O O O Si O Si O O O O O Si Si O O O Si Si O O O Si O O Si O O O O O O O O O O Hf O Hf Hf Hf O O Hf O O O O O O Hf Hf O Hf Hf O O Hf Hf O O Hf Hf Hf O O O Hf O Hf O Hf Hf O O O O O Hf O O Hf O O O O O O O O O O Hf O O O O O Hf O O Hf O O O Hf Ga Sr O O Sr O O Sr O Sr O Ga O Sr Sr O O", "tags": "01111111100001010101110111110010001100111110011111000000000100001001011121112222112112211221212212122121211122121112112211112121121122212122222111111111111111111", "positions_angstrom": [[6.223, 4.49, 6.652], [6.235, 4.309, 9.774], [8.507, 2.482, 10.615], [0.14, 7.799, 14.914], [9.074, 6.83, 12.922], [1.102, 5.904, 10.605], [1.14, 4.923, 9.248], [9.289, 7.474, 11.466], [10.023, 6.31, 10.608], [4.187, 0.811, 6.001], [7.568, 8.087, 6.103], [6.368, 3.982, 8.18], [7.666, 4.291, 5.904], [4.896, 7.851, 12.368], [9.73, 7.758, 7.584], [3.158, 1.777, 13.846], [4.166, 2.169, 8.195], [7.643, 0.376, 12.418], [9.373, 4.705, 7.838], [8.686, 1.655, 12.037], [4.52, 9.149, 11.445], [3.596, 10.403, 11.616], [4.89, 8.663, 6.456], [0.187, 4.583, 17.374], [9.366, 6.913, 14.485], [7.152, 5.65, 9.786], [7.889, 7.878, 10.813], [6.997, 0.02, 10.952], [3.679, 10.112, 8.295], [10.27, 10.38, 7.312], [7.499, 0.153, 9.399], [9.988, 9.17, 8.326], [6.169, 7.696, 6.912], [6.127, 0.39, 8.477], [6.676, 7.148, 10.024], [0.178, 4.407, 15.726], [9.416, 6.224, 5.554], [9.2, 7.764, 6.049], [9.821, 3.366, 10.253], [1.687, 5.02, 11.754], [3.687, 7.295, 13.263], [10.364, 8.716, 11.37], [1.265, 8.766, 10.521], [8.571, 9.499, 9.003], [10.389, 3.931, 8.851], [5.478, 6.98, 11.112], [8.41, 1.487, 9.34], [7.134, 3.278, 10.697], [1.958, 7.307, 10.512], [8.492, 9.741, 13.17], [9.216, 4.729, 6.208], [3.746, 9.859, 6.675], [6.428, 7.874, 8.535], [5.076, 3.48, 6.046], [2.205, 9.547, 6.134], [0.645, 10.102, 5.978], [0.906, 2.618, 6.309], [0.977, 9.071, 8.946], [0.717, 1.18, 5.506], [4.773, 4.31, 10.347], [3.995, 2.358, 6.575], [5.842, 6.102, 6.614], [2.51, 2.918, 6.183], [4.596, 0.791, 8.958], [4.146, 1.01, 10.508], [0.59, 2.769, 7.929], [10.373, 3.712, 5.632], [2.073, 10.001, 11.204], [10.183, 8.895, 5.283], [6.041, 8.275, 13.424], [6.624, 0.744, 13.639], [9.547, 5.385, 15.085], [9.944, 4.777, 21.894], [1.296, 0.902, 20.06], [9.646, 8.781, 16.504], [9.732, 9.727, 18.403], [1.195, 0.642, 22.188], [6.444, 8.551, 23.284], [2.94, 3.304, 23.287], [6.444, 10.025, 21.895], [4.118, 2.658, 14.8], [10.092, 2.316, 19.595], [6.444, 2.052, 21.702], [6.072, 6.282, 17.979], [4.725, 3.435, 19.859], [4.692, 2.008, 23.66], [1.194, 2.013, 23.66], [4.588, 0.831, 19.916], [6.59, 2.451, 19.475], [9.944, 3.306, 23.287], [2.945, 10.027, 21.901], [9.834, 7.77, 19.672], [6.441, 3.303, 23.286], [3.077, 9.004, 17.867], [1.194, 7.261, 23.66], [9.947, 8.555, 23.289], [6.92, 9.397, 14.767], [2.944, 2.055, 21.701], [2.945, 3.615, 17.898], [4.694, 0.641, 22.186], [4.692, 5.889, 22.18], [6.488, 7.458, 19.594], [6.447, 7.301, 21.698], [4.728, 8.639, 19.721], [8.19, 2.008, 23.658], [1.362, 10.236, 18.277], [9.632, 7.206, 17.768], [4.886, 10.022, 18.205], [8.195, 7.258, 23.653], [1.193, 5.894, 22.184], [4.673, 4.923, 18.428], [1.19, 4.455, 23.713], [8.422, 3.36, 19.243], [6.128, 3.596, 17.741], [3.001, 1.078, 17.792], [4.692, 4.449, 23.708], [3.046, 2.252, 19.592], [1.226, 3.494, 19.805], [9.95, 2.057, 21.703], [2.945, 8.553, 23.287], [6.657, 8.944, 18.112], [4.67, 6.121, 20.096], [5.299, 9.956, 15.986], [8.282, 1.015, 20.059], [8.192, 4.45, 23.709], [8.21, 6.233, 19.995], [9.946, 10.027, 21.9], [8.429, 10.278, 15.885], [1.238, 8.71, 19.643], [6.443, 4.774, 21.895], [2.956, 7.592, 19.546], [2.578, 2.59, 12.624], [4.695, 7.256, 23.653], [2.943, 7.304, 21.7], [9.955, 7.307, 21.701], [2.94, 6.136, 18.121], [8.193, 5.889, 22.182], [6.542, 0.959, 18.134], [2.941, 4.777, 21.898], [8.194, 0.639, 22.187], [4.696, 9.698, 23.712], [8.192, 9.699, 23.712], [1.196, 9.703, 23.717], [1.844, 2.479, 16.518], [1.485, 4.986, 18.649], [2.764, 3.24, 10.341], [8.147, 7.664, 15.308], [0.882, 9.776, 16.361], [3.209, 4.908, 13.486], [8.111, 8.743, 20.121], [1.094, 6.232, 19.991], [6.118, 1.906, 15.853], [3.679, 0.332, 13.183], [8.203, 5.2, 17.674], [0.457, 1.703, 17.801], [7.924, 10.14, 18.859], [10.315, 2.85, 15.496], [2.991, 8.991, 15.188], [10.161, 0.794, 14.282], [1.763, 4.381, 15.383], [2.045, 1.199, 14.931]]}, "structure_after_r2SCAN": {"cell_angstrom": [10.5, 10.5, 29.0], "elements": "Si Si Si O O Si O Si O O O O O Si O Si O Si O O O Si O O Si O O O O O Si Si Si O Si Si O Si O O O O Si O Si O O O O O Si Si O O O Si Si O O O Si O O Si O O O O O O O O O O Hf O Hf Hf Hf O O Hf O O O O O O Hf Hf O Hf Hf O O Hf Hf O O Hf Hf Hf O O O Hf O Hf O Hf Hf O O O O O Hf O O Hf O O O O O O O O O O Hf O O O O O Hf O O Hf O O O Hf Ga Sr O O Sr O O Sr O Sr O Ga O Sr Sr O O", "tags": "01111111100001010101110111110010001100111110011111000000000100001001011121112222112112211221212212122121211122121112112211112121121122212122222111111111111111111", "positions_angstrom": [[6.223, 4.49, 6.652], [6.248, 4.322, 9.773], [8.52, 2.497, 10.564], [0.368, 8.004, 14.624], [9.115, 6.847, 12.869], [1.162, 5.899, 10.553], [1.159, 4.92, 9.193], [9.363, 7.49, 11.424], [10.091, 6.318, 10.569], [4.187, 0.811, 6.001], [7.568, 8.087, 6.103], [6.368, 3.982, 8.18], [7.666, 4.291, 5.904], [5.063, 7.934, 12.373], [9.73, 7.758, 7.584], [3.371, 1.822, 13.738], [4.166, 2.169, 8.195], [7.77, 0.409, 12.372], [9.373, 4.705, 7.838], [8.801, 1.675, 11.952], [4.651, 9.165, 11.37], [3.699, 10.395, 11.592], [4.89, 8.663, 6.456], [0.68, 4.695, 17.162], [9.596, 7.061, 14.373], [7.19, 5.645, 9.756], [7.973, 7.881, 10.75], [7.057, 0.066, 10.934], [3.679, 10.112, 8.295], [10.27, 10.38, 7.312], [7.515, 0.178, 9.375], [9.988, 9.17, 8.326], [6.169, 7.696, 6.912], [6.127, 0.39, 8.477], [6.742, 7.148, 10.009], [0.552, 4.571, 15.507], [9.416, 6.224, 5.554], [9.2, 7.764, 6.049], [9.829, 3.394, 10.248], [1.757, 4.992, 11.679], [3.844, 7.356, 13.228], [10.447, 8.715, 11.347], [1.34, 8.754, 10.501], [8.571, 9.499, 9.003], [10.389, 3.931, 8.851], [5.615, 6.981, 11.167], [8.415, 1.523, 9.27], [7.137, 3.275, 10.684], [2.029, 7.295, 10.453], [8.643, 9.769, 13.071], [9.216, 4.729, 6.208], [3.746, 9.859, 6.675], [6.428, 7.874, 8.535], [5.076, 3.48, 6.046], [2.205, 9.547, 6.134], [0.645, 10.102, 5.978], [0.906, 2.618, 6.309], [0.977, 9.071, 8.946], [0.717, 1.18, 5.506], [4.793, 4.363, 10.375], [3.995, 2.358, 6.575], [5.842, 6.102, 6.614], [2.51, 2.918, 6.183], [4.596, 0.791, 8.958], [4.192, 1.03, 10.496], [0.59, 2.769, 7.929], [10.373, 3.712, 5.632], [2.18, 9.969, 11.188], [10.183, 8.895, 5.283], [6.16, 8.421, 13.45], [6.818, 0.831, 13.607], [9.872, 5.566, 14.999], [10.436, 5.024, 21.669], [1.766, 1.146, 19.84], [10.05, 8.951, 16.333], [10.18, 9.928, 18.2], [1.688, 0.889, 21.962], [6.936, 8.797, 23.058], [3.432, 3.55, 23.061], [6.936, 10.271, 21.669], [4.335, 2.747, 14.648], [10.57, 2.574, 19.38], [6.936, 2.298, 21.476], [6.542, 6.515, 17.749], [5.205, 3.68, 19.64], [5.184, 2.254, 23.434], [1.686, 2.259, 23.434], [5.062, 1.082, 19.708], [7.068, 2.692, 19.263], [10.436, 3.552, 23.061], [3.438, 10.274, 21.675], [10.292, 8.014, 19.471], [6.933, 3.549, 23.06], [3.524, 9.234, 17.717], [1.686, 7.507, 23.434], [10.439, 8.802, 23.063], [7.208, 9.496, 14.767], [3.436, 2.301, 21.475], [3.42, 3.859, 17.667], [5.186, 0.887, 21.96], [5.184, 6.135, 21.954], [6.962, 7.688, 19.369], [6.939, 7.547, 21.472], [5.211, 8.864, 19.527], [8.682, 2.254, 23.432], [1.8, 10.446, 18.083], [10.152, 7.382, 17.576], [5.333, 10.253, 18.048], [8.687, 7.504, 23.428], [1.685, 6.14, 21.958], [5.147, 5.16, 18.211], [1.682, 4.701, 23.487], [8.89, 3.612, 19.055], [6.597, 3.82, 17.519], [3.427, 1.316, 17.59], [5.185, 4.695, 23.482], [3.52, 2.496, 19.381], [1.712, 3.732, 19.576], [10.442, 2.303, 21.477], [3.437, 8.799, 23.061], [7.133, 9.17, 17.879], [5.145, 6.358, 19.866], [5.616, 10.163, 15.897], [8.774, 1.256, 19.828], [8.684, 4.696, 23.483], [8.691, 6.473, 19.77], [10.438, 10.274, 21.674], [8.793, 10.433, 15.717], [1.695, 8.944, 19.468], [6.935, 5.021, 21.669], [3.418, 7.822, 19.334], [2.775, 2.564, 12.477], [5.188, 7.502, 23.427], [3.435, 7.551, 21.474], [10.447, 7.553, 21.475], [3.42, 6.388, 17.87], [8.685, 6.136, 21.956], [6.999, 1.187, 17.938], [3.433, 5.023, 21.672], [8.686, 0.885, 21.961], [5.188, 9.944, 23.486], [8.685, 9.946, 23.486], [1.688, 9.949, 23.491], [2.248, 2.712, 16.34], [1.974, 5.221, 18.408], [2.784, 3.224, 10.236], [8.424, 7.78, 15.273], [1.317, 9.836, 16.199], [3.566, 4.939, 13.159], [8.569, 8.982, 19.91], [1.604, 6.457, 19.762], [6.412, 2.128, 15.693], [3.857, 0.335, 13.142], [8.667, 5.415, 17.473], [0.871, 1.882, 17.584], [8.382, 10.378, 18.644], [10.628, 3.041, 15.278], [3.372, 9.001, 15.141], [10.422, 0.972, 14.106], [2.118, 4.567, 15.097], [2.258, 1.334, 14.831]]}, "run_times": ["melt and quench of 2 cells with the learned potential PET-MAD, 64 runs (161 atoms): 2,079 to 7,228 s each on 4 vCPUs (AMD EPYC, Intel Xeon).", "r²SCAN relaxation, 128 runs (161 atoms): 100 to 903 s each on 16 vCPUs (AMD EPYC, Intel Xeon).", "HSE06 single point, 4 runs (161 atoms): 386 to 603 s each on 16 vCPUs (AMD EPYC)."]}